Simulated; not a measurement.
{"formula": "La2Ag2O2SeS", "space_group": "P4mm", "property": "dielectric response", "method": {"name": "r²SCAN perturbation theory, at 0 K", "program": "dft"}, "notes": ["The indices and the reflectance, at normal incidence, hold well below the gap and above the vibrations, and the polarisability is by Clausius and Mossotti's relation. A single permittivity is a mean over directions, and the single index and the reflectance follow from the mean electronic permittivity. The principal indices are listed lowest first, and the birefringence is their spread.", "Tensors have x along a and y in the plane of a and b, and a Born tensor is that of the atom at its site's listed position, with a row for each direction of the field. An element's sites are numbered in the structure's order.", "The listed frequencies are harmonic, at Γ and transverse, with each degenerate set given once. Stability away from Γ wasn't calculated.", "The static permittivity is for a cell that keeps its shape, so it leaves out any part from a piezoelectric strain.", "The remaining notes are on the crystal's structure and ground state.", "r²SCAN puts Cu's and Ag's filled d levels too high, so such a compound's gap is typically 0.6 to 1.1 eV too narrow, and can close."], "caution": "Some of these results are doubtful; see the notes after them.", "values": {"static_permittivity": 23.8, "electronic_permittivity": 6.48, "ionic_permittivity": 17.3, "refractive_index": 2.54, "principal_refractive_indices": [2.494, 2.57, 2.57], "birefringence": 0.076, "reflectance_below_the_gap": 0.19, "electronic_polarisability_Å3_per_formula_unit": 24.0, "static_permittivity_tensor": [[27.7, 0, 0], [0, 27.7, 0], [0, 0, 15.9]], "electronic_permittivity_tensor": [[6.6, 0, 0], [0, 6.6, 0], [0, 0, 6.22]], "born_charges_e": [{"site": "Ag", "mean": 1.04, "tensor": [[1.13, 0, 0], [0, 1.17, 0], [0, 0, 0.83]]}, {"site": "La1", "mean": 4.67, "tensor": [[4.65, 0, 0], [0, 4.65, 0], [0, 0, 4.73]]}, {"site": "La2", "mean": 4.6, "tensor": [[4.63, 0, 0], [0, 4.63, 0], [0, 0, 4.54]]}, {"site": "O", "mean": -3.25, "tensor": [[-3.15, 0, 0], [0, -3.18, 0], [0, 0, -3.42]]}, {"site": "Se", "mean": -2.35, "tensor": [[-2.55, 0, 0], [0, -2.55, 0], [0, 0, -1.96]]}, {"site": "S", "mean": -2.51, "tensor": [[-2.69, 0, 0], [0, -2.69, 0], [0, 0, -2.14]]}], "infrared_active_frequencies_cm-1": [38, 85, 88, 104, 118, 145, 157, 184, 229, 293, 423, 449], "permittivity_that_each_adds": [1.03, 0.56, 4.39, 4.04, 0.16, 1.36, 1.06, 0.16, 0.42, 3.4, 0.0, 0.73], "other_optical_frequencies_cm-1": [59, 304], "highest_polar_longitudinal_frequency_cm-1": 531}, "structure": {"cell": {"a": 4.099, "c": 9.262}, "sites": [["Ag", "2c", 0.5, 0, 0], ["La", "1a", 0, 0, 0.3545], ["La", "1b", 0.5, 0.5, 0.6179], ["O", "2c", 0.5, 0, 0.4868], ["Se", "1a", 0, 0, 0.7983], ["S", "1b", 0.5, 0.5, 0.1865]], "relaxed_in": "r²SCAN", "starting_structure": "a calculated one from the Open Quantum Materials Database"}, "ground_state": {"method": "r²SCAN", "program": "dft", "energy_above_hull_meV_per_atom": 1, "magnetic_order": "none"}, "notes_on_the_results": {"notes": ["The k-mesh may be coarse for the vibrations. It wasn't refined further, since a small error in their forces would change the static permittivity by under 4%.", "Of the 17.3 that the ions add to the mean permittivity, 4.39 comes from the vibration at 88 cm⁻¹ (kinetic energy 64% Se, 18% Ag and 17% La), 4.04 from that at 104 cm⁻¹ (58% Ag and 30% S) and 3.40 from that at 293 cm⁻¹ (91% O). The lowest vibration that adds 0.1 or more is at 38 cm⁻¹ (64% Ag and 31% La), and adds 1.03. The polar vibrations' mean frequency, weighted by what each adds and taken over inverse squares, is 95 cm⁻¹.", "The lowest optical vibration's kinetic energy is 64% Ag and 31% La, and the highest one's 89% O."], "on_the_method": {"known_error": "In our tests against measurements, in r²SCAN, electronic permittivities over 5, in transition metals' compounds, were typically 16% too high (12 crystals), and static ones from 20 to 40 were 16% off (20, mostly measured at room temperature)."}}, "run_times": {"this_property": ["r²SCAN DFPT Γ-point phonons, permittivity and Born charges with their ground state (8 atoms, 100 k-points, further k-points of its own for the field's response): 62 s on 16 vCPUs (Intel Xeon)."]}}